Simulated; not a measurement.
{"formula": "Mn2CrGe", "space_group": "F-43m", "property": "magnetic moments under pressure", "method": {"name": "r²SCAN, from cells of slightly less and more volume with the shape and atoms relaxed, at 0 K", "program": "dft", "known_error": "In our tests of r²SCAN on three strongly magnetic metals, the net moment's fall with pressure was within 12% of the measured one in two of them, but three times too small in YFe₂, and in 29 crystals whose d ln m/d ln V was 1 or more, another meta-GGA found no magnetic order in half, and typically differed by a factor of two in the rest."}, "notes": ["r²SCAN can give V, Cr or Mn moments that are too large, or that the real metal lacks, and may then make it far too soft. In one test, on ten metals in which a third or more of the atoms were of those elements and had at least 1 μB, three bulk moduli were 24 to 43% below the measured ones, and the rest within 18%.", "The remaining notes are on the crystal's structure and ground state.", "r²SCAN puts the magnetic metals Cr, Fe and Co too low in energy beside many of their compounds, so one that has been made can seem unstable, most of all where that element is among its competing phases.", "r²SCAN can give a metal moments that are too large, or that the real one lacks, and can choose the wrong order.", "r²SCAN's large moments on Mn made several metals' volumes over 5% too large in our tests."], "structure": {"cell": {"a": 6.16}, "sites": [["Mn", "4a", 0, 0, 0], ["Mn", "4c", 0.25, 0.25, 0.25], ["Cr", "4b", 0.5, 0.5, 0.5], ["Ge", "4d", 0.75, 0.75, 0.75]], "relaxed_in": "r²SCAN", "starting_structure": "a calculated one from the Alexandria database"}, "values": {"log_moment_slope_with_log_volume": 0.63, "hydrostatic_bulk_modulus_GPa": 96.1}, "ground_state": {"method": "r²SCAN", "program": "dft", "energy_above_hull_meV_per_atom": 85, "magnetic_order": "ferrimagnetic"}, "notes_on_the_results": {"notes": ["With 2% less and more volume (steps of 0.02 in ln V), and the shape and atoms relaxed, in the same magnetic order, the pressure changes by +2.01 and −1.84 GPa, which is a bulk modulus of 96.1 GPa.", "The integral of the spin density's size, which is 2.92 μB per atom, changes by −1.28% when squeezed and by +1.22% when stretched, so d ln m/d ln V is 0.63. The net moment changes by −0.039 and +0.033 μB per formula unit.", "The remaining notes are on the crystal's structure and ground state.", "Another structure of this formula, one built by analogy with a form of Mn₂VGe, in space group Fm-3m, lies 17 meV per atom below the crystal."]}, "run_times": {"this_property": ["r²SCAN relaxation in a fixed cell, 3 runs (4 atoms, 15×15×15 k-mesh, spin-polarised, 1 step): 7 to 15 s each on 16 vCPUs (Intel Xeon), summing to 34 s."]}}